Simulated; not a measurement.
{"formula": "La5NiAg4", "space_group": "P4/mmm", "property": "Bader charges", "method": {"name": "r²SCAN, with Bader's analysis of the density", "program": "our DFT code", "known_error": "In our tests on over 100 crystals, our DFT code's and VASP's mean charges of an element differed by 0.01 e in the median, and by about 0.3 e at most, in perchlorates, where our DFT code's match a calculation with all the electrons."}, "notes": ["Sites are numbered by element in the order of the structure's list, and are given only where an element's atoms differ by 0.05 e or more.", "A Bader charge is not an oxidation state: in a salt it's usually smaller, and in an alloy it also counts how the atoms share the space.", "Our own script averages the atoms' charges, and gives any maximum of the density on a bond between two like atoms of a non-metal or metalloid to those atoms.", "Electrons between the atoms, as in an electride, count as an atom's unless the density has a maximum there."], "structure": {"cell": {"a": 3.711, "c": 19.245}, "sites": [["La", "1a", 0, 0, 0], ["La", "2g", 0, 0, 0.206], ["La", "2g", 0, 0, 0.4147], ["Ni", "1d", 0.5, 0.5, 0.5], ["Ag", "2h", 0.5, 0.5, 0.103], ["Ag", "2h", 0.5, 0.5, 0.3079]], "relaxed_in": "r²SCAN", "starting_structure": "a calculated one from the Alexandria database"}, "values": {"mean_charges_e": {"La": 1.27, "Ni": -1.34, "Ag": -1.25}, "charges_of_unlike_sites_e": {"La1": 1.29, "La2": 1.29, "La3": 1.23, "Ag1": -1.29, "Ag2": -1.21}, "mean_basin_volumes_Å3": {"La": 24.4, "Ni": 23.8, "Ag": 29.8}}, "ground_state": {"method": "r²SCAN", "program": "our DFT code", "energy_above_hull_meV_per_atom": 33, "magnetic_order": "none"}, "run_times": {"this_property": ["Our DFT code, r²SCAN single point with Bader charges (10 atoms, 507 k-points): 48 s on 4 vCPUs (Intel Xeon)."]}}